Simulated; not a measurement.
{"formula": "Ge0.867Ru0.133Te", "space_group": "R3m", "property": "random alloy", "of": {"alloy": "Ge1-xRuxTe", "x": 0.133}, "method": {"name": "r²SCAN+rVV10 on a special quasirandom cell of 60 atoms, at 0 K and without the entropy of mixing; the gap is HSE06's without spin–orbit coupling, from that cell's highest filled level to its lowest empty one", "program": "Our DFT code, and icet 4.0 for the arrangement", "known_error": "In our tests on 13 compounds of Ru, Rh or Os without moments, to which it gave under 2.3 eV, HSE06's gap was always wider than the measured one, by 0.35 eV on average."}, "notes": ["The gap is that of one small arrangement, whose outermost levels may lie on a few atoms, so it can differ in a larger cell.", "Spin–orbit coupling is left out, which may narrow the gap.", "The cell holds only 4 Ru atoms, so it is a rough stand-in for a random alloy.", "The distances are means over each shared site's 6 nearest atoms.", "The formation energy is relative to diamond Ge, hcp Ru and trigonal Te."], "caution": "Some of these results are doubtful; see the notes after them.", "structure": {"cell": {"a": 4.095, "c": 10.567}, "sites": [[{"Ge": 0.867, "Ru": 0.133}, "3a", 0, 0, 0], ["Te", "3a", 0, 0, 0.4737]], "relaxed_in": "r²SCAN+rVV10", "starting_structure": "one between the relaxed GeTe and RuTe, both begun in the structure of GeTe, which is a calculated one from the Materials Project"}, "values": {"band_gap_eV": 0.37, "mixing_energy_meV_per_atom": 9.0, "interaction_parameter_eV_per_shared_site": 0.155, "formation_energy_eV_per_atom": 0.017, "net_spin_moment_μB_per_atom": 0.0, "density_g_per_cm3": 6.62, "volume_Å3_per_atom": 25.57, "volume_above_vegards_law_percent": -2.2, "mean_nearest_neighbour_distances_Å": {"Ge–Te": 2.99, "Ru–Te": 2.75}}, "ground_state": {"method": "r²SCAN+rVV10", "program": "our DFT code", "energy_above_hull_meV_per_atom": 150}, "repeats": [{"of": "a random alloy's supercell", "report": ["VASP and our DFT code each calculated the alloy's cell and its end members' again in r²SCAN+rVV10, with the atoms held. The cell had fewer k-points than for its values, whose error the two codes share.", "VASP's mixing energy is 0.0 meV per atom lower, and its forces on the cell differ by up to 0.02 eV/Å.", "The cell's net moment is 0.0 μB in VASP, and 0.0 in our DFT code."], "run_times": {"this_calculation": ["Our DFT code, r²SCAN+rVV10 single point (60 atoms, 36 k-points): 2.3 min on 16 vCPUs (Intel Xeon).", "Our DFT code, r²SCAN+rVV10 single point (2 atoms, 5,400 k-points): 24 s on 4 vCPUs (Intel Xeon).", "Our DFT code, r²SCAN+rVV10 single point (2 atoms, 9×9×9 k-mesh): 7 s on 4 vCPUs (AMD EPYC)."]}}], "notes_on_the_results": {"notes": ["RuTe keeps this space group, but differs much from GeTe in its atoms' places or its cell's shape, and the mixing energy and Vegard's law are taken from that form.", "By a learned potential, RuTe would distort in this structure and gain 161 meV per atom. Its energy and volume leave that out, while the alloy's cell was free to distort, so the mixing energy may be too low, and the departure from Vegard's law may be the distortion's.", "Among measured and predicted phases the hull is of GeTe (R-3m), RuTe2 (Pnnm) and Ge, and lies 141 meV per atom below those end members.", "The mixing energy takes the end members on their usual meshes, and would be 7.9 meV per atom with them on the cell's own k-points. In our tests on small cells of metals, the k-points left errors of up to 4 meV per atom in the mixing energy.", "Neither end member was found to have moments, and the cell was started with parallel spins on Ru. Another cell, which was started without spin, gave a mixing energy of 9.0 meV per atom, at x = 0.133. No other start was tried, so a lower state may exist.", "The cell ended with next to no moment.", "The structure is the supercell's average, in GeTe's symmetry, and the atoms lie up to 0.40 Å from its sites. A learned potential took the relaxation's first steps, and DFT finished it."]}, "run_times": {"this_property": ["Our DFT code, r²SCAN+rVV10 single point, 3 runs (2 atoms): from 4 s (196 k-points, spin-polarised) to 39 s (1,920 k-points) on 4 vCPUs, summing to 48 s.", "Our DFT code, r²SCAN+rVV10 relaxation, 2 runs (2 atoms): 7 s (7×7×7 k-mesh, 8 steps) and 7 s (9×9×9 k-mesh, 6 steps) on 4 vCPUs (Intel Xeon 6975P-C).", "Our DFT code, r²SCAN+rVV10 single point with band energies, 3 runs (2 atoms, 432 k-points): from 7 s (bands at 11 k-points) to 11 s (bands at 249 k-points) on 4 vCPUs, summing to 26 s.", "Our DFT code, r²SCAN+rVV10+SOC single point with band energies (2 atoms, 6×6×6 k-mesh, bands at 10 k-points): 8 s on 4 vCPUs (Intel Xeon Platinum 8259CL).", "The learned potential PET-MAD, first guess at the structure, which DFT may not use (2 atoms): 12 s on 4 vCPUs (AMD EPYC).", "Our DFT code, r²SCAN+rVV10 single point, 13 runs: from 5 s (2 atoms, 245 k-points, spin-polarised) to 28 s (2 atoms, 1,920 k-points) on 4 vCPUs (Intel Xeon), summing to 2.3 min.", "Our DFT code, r²SCAN+rVV10 single point, 6 runs: from 4 s (4 atoms, 800 k-points, spin-polarised, light settings) to 5.4 min (60 atoms, 64 k-points) on 16 vCPUs, summing to 9.4 min.", "Our DFT code, r²SCAN+rVV10 relaxation, 8 runs: from 7 s (2 atoms, 2,560 k-points, spin-polarised, 2 steps) to 22 min (60 atoms, 36 k-points, spin-polarised, 4 steps) on 16 vCPUs (Intel Xeon), summing to 40 min.", "Our DFT code, r²SCAN+rVV10 relaxation, 4 runs (2 atoms): from 6 s (800 k-points, 2 steps) to 36 s (8×8×8 k-mesh, spin-polarised, 19 steps) on 4 vCPUs (Intel Xeon), summing to 90 s.", "Our DFT code, r²SCAN+rVV10 single point with band energies (2 atoms, 11×11×11 k-mesh, bands at 512 k-points): 10 s on 4 vCPUs (Intel Xeon).", "Our DFT code, r²SCAN+rVV10 single point with band energies, 3 runs (60 atoms, 36 k-points): from 7.2 min (bands at 45 k-points) to 11 min (bands at 105 k-points) on 16 vCPUs (Intel Xeon), summing to 27 min.", "The learned potential PET-OMat, relaxations of the shaken end members, with the choice of their supercell (60 atoms): 69 s on 4 vCPUs (Intel Xeon).", "icet and the learned potential PET-OMat, search for a special quasirandom structure, and its relaxation to start DFT from (60 atoms): 41 s on 4 vCPUs (Intel Xeon).", "Our DFT code, r²SCAN+rVV10 relaxation, unconverged (60 atoms, 36 k-points, spin-polarised, 6 steps): 5.6 h on 16 vCPUs (Intel Xeon).", "Our DFT code, HSE06 single point with band energies (60 atoms, 8 k-points, bands at 3 k-points): 7.0 min on 32 vCPUs (Intel Xeon).", "Our DFT code, HSE06 single point (60 atoms, 8 k-points): 3.2 min on 32 vCPUs (Intel Xeon).", "Together these used 116 vCPU-hours.", "Of these, the runs added for a random alloy's supercell (methods run: r²SCAN+rVV10, a learned potential, HSE06) used 116 vCPU-hours.", "A calculation may also rest on runs that weren't added for it.", "Its runs, timed or not, include those on its pure end members."]}}